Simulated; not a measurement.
{"formula": "Y4CSeS2", "space_group": "P2/m", "property": "optical response and colour of a metal", "method": {"name": "r²SCAN", "program": "dft", "known_error": "In our tests on 21 metals, its reflectance near 633 nm missed the measured one by 4 percentage points in the median, but by 19 to 28 in copper, TiN and AuAl₂, and in an earlier test by 38 in VN."}, "notes": ["The spectrum is that of independent particles, without local fields or spin–orbit coupling. The free electrons' damping isn't calculated, but taken as 0.1 eV. The transitions between bands are smeared by 0.1 eV, and their lifetimes, which would smooth peaks and dips, are left out.", "A reflectance is a flat surface's at normal incidence, and the colour is that of its mirror reflection in daylight. They and ε are means over polarisations. The film is free-standing and has that mean ε, and the sunlight is AM1.5G. The sphere is far smaller than the wavelength, and a value for a range is a mean over photon energy. The dip is the lowest clear local minimum from 390 to 750 nm, and its place is only rough.", "The lowest plasmon is taken as the first energy at which ε₁ rises through zero with an ε₂ under 2, or under 5 if that zero is sharp. The strongest peak of energy loss can lie far higher. Over 8 eV ε₁ often grazes zero, so the plasmon can be many eV wide, and another zero could have counted. Its energy hasn't been tested against measurement."], "structure": {"cell": {"a": 6.713, "b": 3.838, "c": 6.851, "beta": 108.92}, "sites": [["Y", "2m", 0.2381, 0, 0.7806], ["Y", "2n", 0.2215, 0.5, 0.2152], ["C", "1a", 0, 0, 0], ["Se", "1f", 0, 0.5, 0.5], ["S", "1e", 0.5, 0.5, 0], ["S", "1g", 0.5, 0, 0.5]], "relaxed_in": "r²SCAN", "starting_structure": "a calculated one from the Alexandria database"}, "values": {"unscreened_plasma_energy_of_free_electrons_eV": 3.48, "least_unscreened_plasma_energy_over_polarisations_eV": 2.97, "polarisation_of_plasmon_and_onset": "in the direction in which the crystal conducts best", "lowest_plasmon_eV": 17.13, "interband_onset_eV": null, "reflectance_percent": {"450 nm": 22, "550 nm": 23, "633 nm": 20, "650 nm": 24}, "permittivity_at_633_nm": {"ε1": 1.6, "ε2": 3.8}, "dip_in_reflectance": {"wavelength_nm": 400, "reflectance_percent": 18}, "interband_ε2": {"0.5 eV": 38, "0.75 eV": 16, "1 eV": 8.2, "1.25 eV": 5.8, "1.5 eV": 6.0, "2 eV": 3.6, "3 eV": 3.5, "5 eV": 5.6}, "colour_CIELAB": {"L*": 54, "a*": -6, "b*": 0, "C*": 6}, "sunlight_absorbed_by_an_opaque_piece_percent": 59, "daylight_through_a_10_nm_film_percent": 63, "width_of_hyperbolic_range_eV": 0.0, "absorption_of_a_small_sphere_in_water_um2_per_um3": {"400 to 700 nm": 20, "700 to 1350 nm": 18}, "mean_interband_ε2_from_800_to_2500_nm": 12}, "ground_state": {"method": "r²SCAN", "program": "dft", "energy_above_hull_meV_per_atom": 40, "magnetic_order": "none"}, "notes_on_the_results": {"notes": ["The free electrons' plasma energy is 3.48 eV (3.8 at 5° from a, 3.6 along b and 3.0 nearly perpendicular to the ab plane). The plasmon is given for light polarised in the direction in which the crystal conducts best. That polarisation's ε₁ first rises through zero at 1.89 eV, but with an ε₂ of 2.7 that is too damped to count as a plasmon. With such a loss a zero counts only if its width is under a fifth of its energy, and this one's width is 0.40 eV. The lowest zero that is sharp, or has little loss, is the plasmon at 17.13 eV.", "Up to 8 eV, the mean ε₂ of the transitions between bands has local peaks of 5.2 at 2.4 eV and 8.3 at 6.6 eV. For light polarised in the direction in which the crystal conducts best, the ε₂ of the transitions between bands is already over 1 at 0.3 eV, the lowest energy that is looked at, so no onset is given. A clear window, in which it stays under 1 just above the plasmon, is looked for only where the plasmon lies under 5 eV.", "At 633 nm, by axis, ε is 0.70 + 3.0i along b, 1.0 + 2.5i at 5° from a and 3.0 + 5.9i nearly perpendicular to the ab plane. Depending on the polarisation, the reflectance runs from 15 to 27%, a contrast of 13 points by the unrounded values.", "Between 0.5 and 5 eV, a small sphere of it in water absorbs with its most prominent peak at 1.71 eV, where its cross-section for each volume is 34 μm² per μm³ and ε is −2.1 + 3.5i for the polarisation that absorbs most. The sphere's plasmon needs ε₁ near −3.5 and a small ε₂.", "From 1.09 eV to 1.88 eV, ε₁ is negative for one polarisation and positive for another, and that is the widest of several such stretches. But to count as hyperbolic it has to be larger in size than ε₂ in both, and no such range is 0.05 eV wide. Within that stretch it comes nearest at 1.28 eV, where ε is −9.2 + 5.2i along b and 5.0 + 5.8i at 7° from c."]}, "run_times": {"this_property": ["r²SCAN single point with independent-particle optics (8 atoms, 384 k-points, 192-point k-mesh for the optics, 107 bands, k·p interpolation between the k-points): 79 s on 4 vCPUs (AMD EPYC)."]}}